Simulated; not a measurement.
{"formula": "Cs2Bi2USe6", "space_group": "C2/m", "property": "band gap", "method": {"name": "HSE06, without phonons or spin–orbit coupling", "program": "dft", "known_error": "We have no test on such magnets, and in our tests on four magnetic dioxides of actinides HSE06 missed the measured gap by 0.3 eV on average."}, "notes": ["Whether the gap is direct is judged in the zone of the magnetic cell, which is twice as large as the crystal's primitive cell and folds its bands.", "Spin–orbit coupling, which is left out, may narrow this gap.", "In our tests on 266 insulators with bismuth, it took 0.45 eV off the gap in the median, and up to 1.7.", "HSE06 with spin–orbit coupling isn't set up here for magnets.", "The remaining notes are on the crystal's structure and ground state.", "A partly filled 5f shell has several states in r²SCAN, and a calculation can end in one that is up to 0.1 eV per atom above the lowest, with another gap and another ranking of the magnetic orders.", "The ground state's moments on uranium are the spins alone, without the orbital moments that spin–orbit coupling brings. The real moments on uranium, and their order, may be quite different, or they may vanish.", "r²SCAN puts the filled 5f levels of uranium too high and the empty ones too low, so the real gap may be much wider than r²SCAN's.", "The ground state's band edges weren't searched for again with spin–orbit coupling, so its gap with that may be too wide. The ground state's two gaps alone don't show whether spin–orbit coupling has inverted the bands.", "r²SCAN+rVV10 can choose the wrong magnetic order, or give one to a crystal that really has none."], "structure": {"cell": {"a": 7.329, "b": 12.641, "c": 8.849, "beta": 106.53}, "sites": [["Cs", "4g", 0, 0.1699, 0], ["Bi", "4h", 0, 0.3315, 0.5], ["U", "2c", 0, 0, 0.5], ["Se", "4i", 0.2595, 0, 0.3132], ["Se", "8j", 0.2294, 0.1611, 0.6896]], "relaxed_in": "r²SCAN+rVV10", "starting_structure": "a calculated one from the Alexandria database"}, "values": {"band_gap_eV": 2.46, "gap_type": "direct", "least_direct_gap_eV": 2.46, "band_gap_with_spin_orbit_eV": null}, "ground_state": {"method": "r²SCAN+rVV10", "program": "dft", "energy_above_hull_meV_per_atom": 0, "band_gap_eV": 1.05, "band_gap_with_spin_orbit_eV": 0.64, "magnetic_order": "antiferromagnetic"}, "notes_on_the_results": {"notes": ["The remaining notes are on the crystal's structure and ground state.", "The spins lie 7.3 Å or more apart and hardly couple, so they would be paramagnetic at all but the lowest temperatures."]}, "run_times": {"this_property": ["HSE06 single point with band energies, with its SCF unconverged, 2 runs (22 atoms, 12 k-points, bands at 6 k-points, spin-polarised): 2.1 to 5.9 min each on 32 vCPUs.", "PBEsol+U single point, 2 runs (22 atoms, 4 k-points, spin-polarised): 29 s to 5.5 min each on 4 vCPUs (Intel Xeon).", "PBEsol+U search for the lowest filling of the orbitals (22 atoms, 4 k-points, spin-polarised, light settings): 8.6 min on 4 vCPUs (Intel Xeon).", "HSE06 single point with band energies (22 atoms, 12 k-points, bands at 6 k-points, spin-polarised): 33 min on 32 vCPUs (Intel Xeon).", "Together these used 23 vCPU-hours."]}}